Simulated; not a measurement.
{"title": "H• breaking the Si–O back bond of (*O)(*Si)(*SiH)SiH, from the Si side, on Si(100)-(2×1), with one H on each dimer atom", "sort": "a radical's attack on a back bond", "process": "chemical etching, by neutral molecules or atoms in a vacuum, with no ions, light or solvent", "equation": "(*O)(*Si)(*SiH)SiH + H(g) → (*Si)(*SiH)SiH₂ + *O•", "notation": "A star marks an atom that is bound to the rest of the solid, a dot a dangling bond, and (g) one molecule or atom in the gas.", "surface": "Si(100)-(2×1), with one H on each dimer atom. An O atom was put into one of the reacting atom's bonds to the solid.", "molecules": ["H, hydrogen atom"], "series": [{"series": "A radical breaks one of a surface atom's bonds (the etchant: H; the surface: Si(100)-(2×1), with one H on each dimer atom; the site: 1; the atom's end groups: H; the atom's bonds to the solid: 3; the atom that the radical attacks: the reacting one; the O atoms in its back bonds: 1; the kind of bond: one to the solid)", "what_changes": "the bond", "here": "to *O (a back bond)"}, {"series": "A radical breaks one of a surface atom's bonds (the etchant: H; the surface: Si(100)-(2×1), with one H on each dimer atom; the site: 1; the bond: to *O (a back bond); the atom's end groups: H; the atom's bonds to the solid: 3; the O atoms in its back bonds: 1)", "what_changes": "the atom that the radical attacks", "here": "the reacting one"}, {"series": "A radical breaks one of a surface atom's bonds (the etchant: H; the surface: Si(100)-(2×1), with one H on each dimer atom; the site: 1; the bond: to *O (a back bond); the atom's end groups: H; the atom's bonds to the solid: 3; the atom that the radical attacks: the reacting one)", "what_changes": "the O atoms in its back bonds", "here": "1"}], "method": {"slab": "The slab was cut from the bulk crystal, with 7 atomic layers and an H-capped back. The lowest 2 layers and their H are held. For this record DFT relaxed all but the 32 held atoms of the slab's 81 (Si₅₆H₂₄O), in a periodic cell of 10.87 by 10.87 Å at 90° (1.18 nm²) that is 22.5 Å high. The cell's sides and the held atoms' places were set beforehand, with our DFT code, another plane-wave PAW code.", "dft": "Plane-wave PAW DFT in VASP 6.6.1, with a cutoff of 500 eV, a 2×2 mesh of k-points shifted from Γ by 0.5 and 0.5 of a step, Gaussian smearing of 0.01 eV and a dipole correction. Each gas is one molecule in a box, at the same cutoff. The PAW datasets are VASP's H_GW, O_GW_new and Si, whose projectors are applied in real space on slabs. Structures were converged on r²SCAN+rVV10's own forces, to 0.03 eV/Å unless a doubt says otherwise, by our optimiser, in which a learned potential only chooses the next point. Each energy is then a single point from a fresh start, with its total moment held at a whole number. Where a closed shell on a slab had orbitals that polarise easily, or a narrow gap, a start with opposed moments was tried too, and a triplet if that won, if the gap was narrow or, in r²SCAN+rVV10, if one atom had filled and empty levels close together. A molecule with a small gap was tried at other total moments. Other methods began from r²SCAN+rVV10's moments, and on a slab kept an open shell's total. The lowest state is given, and that search can miss a lower one. The values in HSE06-D3(BJ), rev-vdW-DF2 and RPBE are such single points on r²SCAN+rVV10's structures, and not those methods' own minima or saddles. RPBE has no dispersion term, so can put a state that dispersion binds, as it does a large adsorbed molecule, far too high. Short launches in RPBE start each run, seed its spins, and print the charges of r²SCAN+rVV10's orbitals, which they then hold still. Their energies and forces, of which VASP can warn, aren't used. HSE06's exact exchange is on VASP's coarser grid (PRECFOCK = Fast), which by an estimate puts about 1% of such cases off by 0.02 to 0.05 eV, or over 10% of a small value.", "search": "Paths were searched with the potential PET-MAD (PET-MAD-S 1.6, learned from r²SCAN without spin), with D3(BJ) added. From 1 choice of reacting atoms it relaxed 80 poses with the bonds half made, tried to climb from 4 of them to saddles, and drove the bonds from 26 other starts, and found 0 paths. A path, or another reaction altogether, may exist. Beside those counts, a second search from 22 new starts, with another learned potential, offered DFT no further path. Paths that begin after some other reaction were refused. That was so for 17 of the first search's tries, so another reaction may come first. Products with no other broken bond were also sought from every side of the bond. In a further try DFT led the etchant to the bond along 3 open lines, which PET-MAD had helped to choose. On a line, one of the etchant's atoms was held near points 0.2 Å apart while the rest relaxed roughly, and was then let go. Saddles were sought freely from the humps of any line that ended as asked. Of 3 starts, 1 gave the step's new bonds with no other change, and 2 took the etchant to another atom or bond. That gave no whole path that could be used.", "zero_point_terms": "They are harmonic, from the vibrations of 8 atoms at and around the reacting bonds, with all the others held. DFT's are from central differences of 0.03 Å, which soften the turning of an X–H, so that a free H₂'s or HF's reads up to about 200i cm⁻¹. "}, "known_errors": ["For five abstractions of H from silanes and germane by H or Br atoms in the gas, whose measured activation energies are 0.03 to 0.22 eV, r²SCAN+rVV10 and HSE06-D3(BJ) gave no barrier, and CCSD(T) on r²SCAN+rVV10's paths was 67% too low, so all missed our mark. The highest step of one atom's removal didn't predict the measured activation energies of eight whole etches of Si and SiO₂, and missed our mark. Three of those, all by halogens or their atoms, had a stage for which no path to a stable product was found, and the other five were off by 0.8 eV on average (about 80%). These checks, and any counts of repeated searches, are from calculations in our DFT code, another code. The quickest 26 of 28 steps that were searched afresh in both codes had the same sort of outcome, though in one a search found only a part of the path. Their r²SCAN+rVV10 barriers and other energies differed by a mean 0.018 eV (under 2%), and by at most 0.05 eV but for two reaction energies (0.13 and 0.28 eV), whose searches probably found different products. The other 2 weren't compared.", "In a random 44 steps with a whole barrier, a harder search from another seed moved that by a mean 0.04 eV (3%), and lowered no highest saddle by over 0.05 eV, but in two it found only a barrier 0.3 or 0.5 eV (5 or 48%) higher. Of eight with a partial or stray path, it lowered one by 1.05 eV (75% of those barriers' mean). Of 11 with no barrier, it gave a saddle in one. ", "Energies are electronic ones, extrapolated to no smearing, with no zero-point, thermal or entropy terms and no spin–orbit coupling. They hold for this slab and coverage, and the slab's size wasn't varied for this case.", "So the lack of a path doesn't show that this step is hard."], "doubts": ["Semilocal DFT spreads an unpaired electron too widely, which usually lowers a radical's barriers, and can remove them.", "This is the flat monohydride, whereas a wafer that was last cleaned in HF is rougher and richer in H.", "Some of these results are doubtful; see the notes after them."], "reacting_bonds": {"mechanism_searched": "The radical binds to the reacting Si atom, and the bond parts. An attack on the bond's other atom is another step.", "where_the_product's_search_began": "directly", "bonds_to_form": ["Si49–H82"], "bonds_to_break": ["Si49–O81"]}, "outcome": "No path for this step was found, so the barrier is unknown. The search ended thus: “The search with the potential found no path.” The product is the lowest that a separate search with the potential found, relaxed by DFT.", "values": [{"quantity": "barrier", "definition": "No path was found.", "eV": null}, {"quantity": "reaction energy, with further reactions", "definition": "The energy of the surface after the step less that of the reactants apart. It's negative where the step releases energy. It isn't that of the equation as written, since other bonds have changed too (in the surface after the step, Si41–Si49 parted).", "eV": {"r²SCAN+rVV10": -0.42, "HSE06-D3(BJ)": -0.21, "rev-vdW-DF2": -0.62, "RPBE": -0.48}, "agreement": "The slab's 3 methods with dispersion agree on the sign, and span 0.41 eV, or 98% of r²SCAN+rVV10's value. RPBE, without dispersion, has the same sign as r²SCAN+rVV10.", "zero_point_term_to_add_eV": {"r²SCAN+rVV10": 0.13}}], "states": {"about": "All of these are r²SCAN+rVV10's, unless a key names another method. An atom's number is its place in the cell, and a bonded neighbour is any atom within about 1.3 times the sum of the covalent radii, which at a saddle can be a mere contact. Energies count from the surface before the step, with any arriving gas far away. Stiff vibrations are the harmonic ones above 1300 cm⁻¹, of the atoms around the reacting bonds alone. An atom's moment is that within its Voronoi cell. A slab's gap and edges are those of the whole thin slab at its k-points, surface states and underside included, so they aren't the material's own. Those points omit Γ, so they can overstate even the slab's gap, and serve only to compare states. The dipole is the whole cell's, and is positive where its positive end is on top. Bader's charges are left out where their basins were doubtful, and on a slab with covalent bonds between like atoms, where their signs can mislead. Hirshfeld's are on another scale, and are usually several times smaller. ", "in_order": [{"state": "the surface before the step", "is": "a minimum", "lengths_Å": {"Si49–O81": 1.64}, "stiff_vibrations_per_cm": [2151, 2175], "bonded_neighbours_Å": {"Si49": "H73 1.49, O81 1.64, Si41 2.34, Si52 2.41", "O81": "Si49 1.64, Si48 1.66"}, "hirshfeld_charges_e": {"Si49": 0.24, "O81": -0.3}, "gap_eV": {"r²SCAN+rVV10": 1.86, "HSE06-D3(BJ)": 2.29}, "band_edges_from_the_vacuum_eV": {"r²SCAN+rVV10": {"highest_filled": -5.35, "lowest_empty": -3.49}, "HSE06-D3(BJ)": {"highest_filled": -5.6, "lowest_empty": -3.31}}, "dipole_e_Å": 0.01, "angles_deg": {"Si49–O81–Si48": 131}}, {"state": "the arriving gas", "is": "an atom of H", "bonded_neighbours_Å": {"H82": "none"}, "hirshfeld_charges_e": {"H82": 0.0}, "moments_muB": {"molecule": 1.0, "H82": 1.0}}, {"state": "the surface after the step", "is": "a minimum", "energy_eV": -0.42, "lengths_Å": {"Si49–H82": 1.49, "Si49–O81": 3.07}, "stiff_vibrations_per_cm": [2127, 2174, 2205], "bonded_neighbours_Å": {"Si49": "H82 1.49, H73 1.49, Si52 2.33", "O81": "Si48 1.70, Si41 1.70", "H82": "Si49 1.49"}, "hirshfeld_charges_e": {"Si49": 0.17, "O81": -0.3, "H82": -0.07}, "moments_muB": {"cell": 1.0, "Si49": 0.63}, "gap_eV": {"r²SCAN+rVV10": 1.48, "HSE06-D3(BJ)": 1.9}, "band_edges_from_the_vacuum_eV": {"r²SCAN+rVV10": {"highest_filled": -5.29, "lowest_empty": -3.81}, "HSE06-D3(BJ)": {"highest_filled": -5.53, "lowest_empty": -3.63}}, "dipole_e_Å": 0.02, "other_bonds_since_the_reactants": "Si41–O81 formed, and Si41–Si49 parted"}]}, "structures": {"about": "Positions in Å of the reacting groups and the atoms that hold them, with the vacuum along +z. The minima and saddles are r²SCAN+rVV10's. The slab is periodic in its plane, so two bonded atoms may be printed a cell apart.", "the surface before the step": "Si41 4.23 6.74 13.71; Si48 1.25 3.93 13.75; Si49 3.58 5.10 15.25; Si52 5.04 3.20 14.99; H73 3.69 5.60 16.65; O81 2.00 4.74 14.99", "the surface after the step": "Si41 3.90 6.50 13.67; Si48 1.63 4.25 13.64; Si49 4.40 4.21 16.56; Si52 5.42 2.76 15.04; H73 5.13 4.26 17.85; O81 2.77 5.36 14.23; H82 2.95 4.02 16.81"}, "notes_on_the_results": {"doubts": ["By the surface after the step, Si41–Si49 parted too. The equation doesn't show that, and the energies include it."]}, "run_times": ["relaxations with the learned potential PET-MAD and D3(BJ) (81 atoms): 64 s on 8 vCPUs (AMD EPYC).", "r²SCAN+rVV10 relaxation in VASP, with the learned potential PET-MAD choosing the steps (81 atoms): 568 s on 16 vCPUs (AMD EPYC).", "r²SCAN+rVV10 single point in VASP, after a rough start in RPBE, 6 runs (81 to 82 atoms): 216 to 430 s each on 32 vCPUs (AMD EPYC, Intel Xeon).", "search for the step's paths with the learned potential PET-MAD and D3(BJ), 2 runs (82 atoms): 1,627 to 6,477 s each on 16 vCPUs (AMD EPYC).", "starts for a second search with the learned potential PET-MAD and D3(BJ), 2 runs (82 atoms): 220 to 244 s each on 8 vCPUs (AMD EPYC).", "searches for saddles and their ends with a learned potential, and not DFT, 2 runs (82 atoms): 108 to 110 s each on one shared H100.", "search for the lowest product with the learned potential PET-MAD and D3(BJ), 2 runs (82 atoms): 116 to 188 s each on 16 vCPUs (AMD EPYC, Intel Xeon).", "r²SCAN+rVV10 relaxation in VASP, with the learned potential PET-MAD choosing the steps, 5 runs (81 to 82 atoms): 248 to 2,797 s each on 32 vCPUs (AMD EPYC).", "r²SCAN+rVV10 relaxation of a molecule in VASP, with the learned potential PET-MAD choosing the steps (1 atoms): 103 s on 8 vCPUs (AMD EPYC).", "r²SCAN+rVV10 single point of a molecule in VASP, after a rough start in RPBE (1 atoms): 146 s on 8 vCPUs (AMD EPYC).", "rev-vdW-DF2 single point of a molecule in VASP, after a rough start in RPBE (1 atoms): 72 s on 8 vCPUs (AMD EPYC).", "RPBE single point of a molecule in VASP, after a rough start in RPBE (1 atoms): 32 s on 8 vCPUs (Intel Xeon).", "HSE06-D3(BJ) single point of a molecule in VASP, after a rough start in RPBE (1 atoms): 55 s on 8 vCPUs (AMD EPYC).", "rev-vdW-DF2 single point in VASP, after a rough start in RPBE, 4 runs (81 to 82 atoms): 252 to 456 s each on 16 vCPUs (AMD EPYC).", "RPBE single point in VASP, after a rough start in RPBE, 4 runs (81 to 82 atoms): 181 to 305 s each on 16 vCPUs (AMD EPYC).", "HSE06-D3(BJ) single point in VASP, after a rough start in RPBE, 4 runs (81 to 82 atoms): 652 to 1,352 s each on 32 vCPUs (AMD EPYC, Intel Xeon).", "r²SCAN+rVV10 force constants by finite differences in VASP, 4 runs (81 to 82 atoms): 1,896 to 7,057 s each on 32 vCPUs (AMD EPYC).", "r²SCAN+rVV10 force constants by finite differences in VASP (1 atoms): 307 s on 8 vCPUs (AMD EPYC).", "r²SCAN+rVV10 search for saddles and their ends in VASP, with the learned potential PET-MAD choosing the steps, 2 runs (82 atoms): 7,286 to 15,574 s each on 32 vCPUs (AMD EPYC).", "search for open lines to the bond with the learned potential PET-MAD and D3(BJ) (82 atoms): 388 s on 16 vCPUs (AMD EPYC).", "r²SCAN+rVV10 search for a direct attack in VASP, with the learned potential PET-MAD choosing the steps, 3 runs (82 atoms): 1,576 to 2,871 s each on 32 vCPUs (AMD EPYC).", "search for an intact product with the learned potential PET-MAD and D3(BJ) (82 atoms): 436 s on 16 vCPUs (AMD EPYC)."]}